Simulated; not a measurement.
{"formula": "BaSr3In2", "space_group": "Pmc2_1", "property": "magnetic moments under pressure", "method": {"name": "r²SCAN, from cells of slightly less and more volume with the shape and atoms relaxed, at 0 K", "program": "dft", "known_error": "In our tests of r²SCAN on three strongly magnetic metals, the net moment's fall with pressure was within 12% of the measured one in two of them, but three times too small in YFe₂, and in 29 crystals whose d ln m/d ln V was 1 or more, another meta-GGA found no magnetic order in half, and typically differed by a factor of two in the rest."}, "caution": "The crystal's structure or ground state is in some doubt; see the notes after the results.", "structure": {"cell": {"a": 5.705, "b": 10.61, "c": 8.147}, "sites": [["Ba", "2a", 0, 0.0629, 0], ["Sr", "2a", 0, 0.3222, 0.368], ["Sr", "2b", 0.5, 0.1828, 0.6868], ["Sr", "2b", 0.5, 0.4387, 0.053], ["In", "2a", 0, 0.3648, 0.7827], ["In", "2b", 0.5, 0.1431, 0.2683]], "relaxed_in": "r²SCAN", "starting_structure": "a calculated one from the Alexandria database"}, "values": {"log_moment_slope_with_log_volume": 0.83, "hydrostatic_bulk_modulus_GPa": 18.8}, "ground_state": {"method": "r²SCAN", "program": "dft", "energy_above_hull_meV_per_atom": 10, "magnetic_order": "antiferromagnetic"}, "notes_on_the_results": {"notes": ["With 2% less and more volume (steps of 0.02 in ln V), and the shape and atoms relaxed, in the same magnetic order, the pressure changes by +0.39 and −0.37 GPa, which is a bulk modulus of 18.8 GPa. Each 1% of volume changes a by 0.14%, b by 0.23% and c by 0.63%.", "The integral of the spin density's size, which is 0.19 μB per atom, changes by −1.70% when squeezed and by +1.61% when stretched, so d ln m/d ln V is 0.83.", "The remaining notes are on the crystal's structure and ground state.", "Only some starts reach its moments, and DFT often gives such a metal moments that the real one lacks, so this one's may not be real."]}, "run_times": {"this_property": ["r²SCAN relaxation in a fixed cell, 6 runs (24 atoms, 100 k-points, spin-polarised): from 2.1 min (1 step) to 7.7 min (3 steps) on 16 vCPUs (Intel Xeon), summing to 33 min."]}}